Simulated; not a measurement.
{"formula": "Y5Pd2", "space_group": "C2/c", "property": "electric field gradients and quadrupole couplings", "method": {"name": "r²SCAN", "program": "our DFT code", "known_error": "In our tests on 74 crystals, none a known magnet or with a U, 83 quadrupole couplings lay typically 10% from the measured ones, but small ones can be far off, and in four salts with nearly degenerate d orbitals Fe's Mössbauer splittings were mostly 1.6 to 3 times too large."}, "notes": ["The gradients are for atoms at rest. Vzz is the tensor's principal value of largest size. A coupling is the size of eQVzz/h, for the isotope's tabulated quadrupole moment Q (Stone, IAEA, INDC(NDS)-0833, 2021). A site's number counts its element's sites in the structure's order.", "The gradient at Pd is what is left of large parts that cancel. In our repeats of gradients over 0.3 × 10²¹ V/m² that passed our other checks, our DFT code's and VASP's sizes differed by over a quarter at 3 of 36 sites of Pd and 12 of 55 of Pt.", "The gradients are those of the magnetic state, whose order, uneven filling of the orbitals or slight distortion can give a site a gradient or an asymmetry that the structure's symmetry forbids. Where it makes a site's atoms differ, the largest is given. An NQR line leaves out the hyperfine field of that order, which would split it."], "caution": "Some of these results are doubtful; see the notes after them.", "structure": {"cell": {"a": 16.809, "b": 6.553, "c": 7.047, "beta": 96.56}, "sites": [["Y", "4e", 0, 0.0676, 0.25], ["Y", "8f", 0.0958, 0.3906, 0.925], ["Y", "8f", 0.2185, 0.064, 0.3122], ["Pd", "8f", 0.1104, 0.2024, 0.5689]], "relaxed_in": "r²SCAN", "starting_structure": "a calculated one from the Alexandria database"}, "values": {"sites": {"Y1": {"Vzz_1e21_V_per_m2": -1.25, "asymmetry": 0.49}, "Y2": {"Vzz_1e21_V_per_m2": -3.87, "asymmetry": 0.82}, "Y3": {"Vzz_1e21_V_per_m2": -5.18, "asymmetry": 0.49}, "Pd": {"Vzz_1e21_V_per_m2": 11.2, "asymmetry": 0.83, "Vzz_axis": "along c", "isotope": "105Pd", "quadrupole_coupling_size_MHz": 178, "highest_NQR_line_MHz": 48.4}}}, "ground_state": {"method": "r²SCAN", "program": "our DFT code", "energy_above_hull_meV_per_atom": 12, "magnetic_order": "ferromagnetic", "kind_of_order_is_decided_in_this_method": false}, "notes_on_the_results": {"notes": ["By Löwdin's projections, Pd's d orbitals hold 9.26 electrons, and dxy + dx²−y² − (dxz + dyz)/2 − dz² is +0.01, with z along the axis of Vzz. These counts move charge from anions to cations, so they compare only between sites with like neighbours, and to about 0.03 electron. A positive imbalance makes Vzz more positive, but uneven p orbitals, which aren't counted, often outweigh it.", "At Y1, Y2 and Y3, a coarser mesh of k-points may change the gradient by up to a quarter, or by 0.04 × 10²¹ V/m² where it is small.", "Where the asymmetry is near 1, Vzz's sign and axis say little.", "The remaining notes are on the crystal's structure and ground state.", "The magnetic order is undecided, since the lowest states are too close to rank with confidence. DFT often gives a metal weak moments that the real one lacks, so this one's may not be real."]}, "run_times": {"this_property": ["Our DFT code, r²SCAN single point with electric field gradients, 2 runs (14 atoms, spin-polarised): 4.5 min (240 k-points) and 7.4 min (540 k-points) on 16 vCPUs (AMD EPYC).", "Our DFT code, r²SCAN single point (14 atoms, 240 k-points, spin-polarised): 6.2 min on 16 vCPUs (AMD EPYC).", "Together these used 4.8 vCPU-hours."]}}